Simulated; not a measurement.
{"material": "amorphous Al₃₈La₃₈Zr₂₄ oxide", "family": "optical oxide films and glasses", "design": {"base": "Al", "second": "Zr", "second_percent": 24, "third": "La", "third_percent": 38, "fourth": null, "fourth_percent": 0}, "nominal_atomic_percent": {"Al": 14.5, "La": 14.5, "O": 61.83, "Zr": 9.16}, "method": "One cell of this glass, which learned potentials quenched from the melt and DFT then relaxed. One cell's values scatter about the glass's. Springs kept the hot anions from pairing. So fast a quench leaves more disorder than a real glass has, and the composition may really crystallise or unmix. VASP then calculated the cells in r²SCAN+rVV10 at one k-point, without spin. A cell counts as relaxed if no force is over 0.15 eV/Å. A learned potential proposes how the ions follow a strain or a field, and directions in which it slides are pinned. That can leave one cell's modulus a fifth too high. The moduli are Voigt's averages, an upper bound. Neighbours are counted within 1.32 times the cation's usual distance to its three nearest anions, and their means are over the cations. The mean bond length averages each kind of bond's median. The formation energy is from the elements' crystals and molecules, whose runs had their own cutoff and k-meshes, with no correction. The electrons' responses are plain r²SCAN's. The spectrum is of independent electrons on a finer mesh, with the empty bands raised by HSE06's shift. Tauc's line is fitted where α is 30,000 to 200,000 per cm, and no gap is given where it ends well below the cells' lowest transitions. The index is at 633 nm, from ε∞ in a finite field, with that spectrum's dispersion.", "check_against_measurements": {"summary": "Against measurements on dense films and bulk glasses of oxides and oxynitrides, this method's mean error, and its root-mean-square error in a change, were: density 1% low and 5% (45 cases); Young's modulus 18% low and 21% (29 cases); index 1% high and 3% (34 cases); dielectric constant κ 3% low and 37% (76 cases); Tauc gap 13% low and 23% (31 cases, and 1 with no value). Over amorphous materials of all sorts, they were 1% high and 2% for 50 bond lengths, and 1% high and 13% for 53 coordination numbers. No formation energy or thermal conductivity was compared.", "properties": {"density": {"bar": "met", "least_change_taken_as_resolved": "12%"}, "Young's modulus": {"bar": "missed, with an error in a change of 21% (23% among films), against a bar of 11% and 64% for predicting no change", "least_change_taken_as_resolved": "26%"}, "refractive index": {"bar": "missed, with an error in a change of 4.1% among films, against a bar of 3.5% and 19% for predicting no change", "least_change_taken_as_resolved": "7%"}, "dielectric constant κ": {"bar": "missed, with an error in a change of 37% (45% among films), against a bar of 15% and 90% for predicting no change", "least_change_taken_as_resolved": "57%"}, "Tauc gap": {"bar": "missed, with an error in a change of 23%, against a bar of 9% and 39% for predicting no change", "least_change_taken_as_resolved": "26%"}, "mean bond length": {"bar": "missed, with an error in a change of 2.7% among films, against a bar of 2% and 22% for predicting no change", "least_change_taken_as_resolved": "4%"}, "mean coordination number": {"bar": "missed, with an error in a change of 13% (15% among films), against a bar of 10% and 69% for predicting no change", "least_change_taken_as_resolved": "17%"}}}, "known_limit": "In the comparison with measurements, five of nine films with much La or Zr had a calculated κ of 1.6 to 1.8 times the measured one, though two of LaLuO₃ had a third too little. So a rise in κ that comes from adding either may not be real.", "atoms_in_the_cell": {"Al": 14, "La": 14, "O": 60, "Zr": 9}, "density_g_per_cm3": 5.16, "youngs_modulus_gpa": 112.229, "mean_coordination": 5.919, "mean_bond_length_angstrom": 2.222, "formation_energy_ev_per_atom": -3.556, "static_dielectric_constant": 19.111, "refractive_index": 1.974, "tauc_gap_ev": 5.521, "bulk_modulus_gpa": 92.639, "shear_modulus_gpa": 43.229, "electronic_dielectric_constant": 3.79, "hse06_gap_between_levels_at_gamma_ev": 5.386, "failures": [], "structure_from_the_learned_potential": {"cubic_cell_side_angstrom": 10.984, "positions_angstrom": {"Al": [[7.722, 0.897, 6.17], [5.347, 0.978, 1.111], [2.582, 10.542, 0.635], [9.475, 3.583, 3.616], [8.715, 7.033, 0.086], [3.705, 9.086, 3.054], [5.115, 9.597, 10.242], [10.799, 1.295, 5.664], [7.947, 7.297, 8.371], [2.297, 10.519, 5.601], [5.926, 7.818, 1.241], [6.094, 9.502, 6.976], [5.286, 6.759, 6.197], [6.836, 2.474, 3.386]], "La": [[5.041, 1.636, 8.711], [6.849, 4.049, 6.629], [10.392, 8.97, 7.02], [7.903, 10.223, 2.332], [0.218, 9.444, 3.33], [10.422, 5.147, 6.231], [8.012, 10.802, 9.307], [2.815, 3.602, 6.873], [3.009, 8.847, 8.052], [8.112, 6.785, 3.496], [7.014, 4.289, 0.799], [10.343, 1.769, 1.091], [0.423, 6.012, 1.587], [3.163, 3.36, 0.437]], "O": [[5.482, 10.073, 8.566], [10.795, 4.068, 2.578], [0.949, 0.31, 4.792], [6.163, 10.734, 0.101], [7.204, 2.152, 5.042], [8.691, 4.755, 4.635], [3.617, 10.439, 4.214], [7.658, 8.964, 7.576], [10.272, 10.583, 8.772], [3.639, 0.867, 1.038], [1.021, 10.942, 10.872], [1.431, 10.351, 7.362], [0.032, 2.383, 9.824], [7.487, 6.186, 9.901], [1.894, 5.291, 10.86], [5.574, 2.418, 0.13], [3.403, 9.857, 10.203], [6.226, 6.145, 4.869], [8.86, 5.835, 1.455], [0.378, 6.877, 3.927], [5.915, 6.348, 2.193], [0.916, 8.24, 9.349], [5.36, 7.899, 10.546], [10.472, 8.176, 1.147], [0.72, 2.013, 7.021], [8.315, 2.802, 2.539], [2.329, 9.41, 1.957], [8.677, 3.142, 10.699], [5.221, 4.118, 8.49], [9.91, 0.224, 2.739], [7.297, 1.501, 7.78], [1.527, 4.67, 5.204], [4.851, 5.051, 0.123], [9.371, 0.358, 6.094], [8.9, 3.997, 7.665], [6.362, 6.471, 7.601], [4.952, 2.513, 6.491], [5.233, 9.101, 2.192], [1.573, 2.298, 1.849], [8.926, 8.829, 3.923], [3.366, 6.534, 8.743], [3.684, 0.204, 6.598], [7.654, 8.127, 1.191], [8.96, 8.285, 9.72], [10.32, 5.876, 10.202], [2.891, 4.624, 2.759], [1.779, 8.834, 5.29], [3.523, 7.371, 3.63], [6.391, 10.757, 5.777], [5.738, 3.803, 3.181], [2.775, 2.073, 9.017], [4.842, 8.404, 6.447], [10.576, 2.706, 4.666], [9.153, 10.732, 0.266], [3.898, 5.709, 5.733], [1.239, 6.935, 6.981], [0.705, 4.553, 8.21], [3.086, 2.33, 4.689], [9.289, 6.894, 7.276], [6.014, 1.041, 2.776]], "Zr": [[1.613, 3.2, 3.604], [1.278, 6.201, 9.18], [10.646, 9.373, 10.548], [2.032, 6.811, 5.064], [4.66, 5.506, 3.511], [4.683, 1.033, 5.068], [1.016, 1.013, 8.716], [9.869, 4.01, 9.387], [5.192, 5.927, 9.416]]}}, "structure_relaxed_by_dft": {"cubic_cell_side_angstrom": 10.971, "positions_angstrom": {"Al": [[7.717, 0.887, 6.151], [5.336, 0.971, 1.122], [2.568, 10.526, 0.633], [9.46, 3.578, 3.591], [8.766, 7.032, 0.114], [3.706, 9.071, 3.045], [5.106, 9.587, 10.228], [10.787, 1.302, 5.655], [7.947, 7.288, 8.381], [2.294, 10.511, 5.593], [5.929, 7.806, 1.237], [6.085, 9.491, 6.964], [5.284, 6.744, 6.197], [6.827, 2.467, 3.377]], "La": [[5.05, 1.64, 8.711], [6.836, 4.035, 6.613], [10.359, 8.963, 6.991], [7.908, 10.215, 2.34], [0.222, 9.43, 3.335], [10.41, 5.126, 6.218], [7.997, 10.792, 9.299], [2.831, 3.626, 6.878], [3.006, 8.852, 8.037], [8.107, 6.783, 3.503], [7.01, 4.289, 0.804], [10.331, 1.776, 1.077], [0.454, 6.0, 1.602], [3.158, 3.34, 0.423]], "O": [[5.472, 10.052, 8.551], [10.783, 4.046, 2.551], [0.954, 0.323, 4.78], [6.151, 10.731, 0.093], [7.208, 2.148, 5.03], [8.677, 4.746, 4.617], [3.609, 10.419, 4.205], [7.651, 8.947, 7.566], [10.26, 10.579, 8.768], [3.631, 0.85, 1.052], [1.01, 10.94, 10.869], [1.424, 10.354, 7.345], [0.041, 2.405, 9.814], [7.497, 6.181, 9.906], [1.887, 5.279, 10.844], [5.553, 2.417, 0.148], [3.393, 9.85, 10.186], [6.219, 6.113, 4.871], [8.854, 5.812, 1.482], [0.369, 6.862, 3.925], [5.91, 6.34, 2.191], [0.919, 8.248, 9.343], [5.367, 7.892, 10.528], [10.416, 8.133, 1.123], [0.712, 2.028, 7.011], [8.307, 2.778, 2.523], [2.319, 9.379, 1.949], [8.65, 3.127, 10.667], [5.17, 4.12, 8.456], [9.917, 0.218, 2.725], [7.293, 1.494, 7.761], [1.524, 4.667, 5.201], [4.851, 5.052, 0.121], [9.369, 0.35, 6.084], [8.877, 3.993, 7.657], [6.363, 6.467, 7.604], [4.951, 2.491, 6.484], [5.231, 9.093, 2.181], [1.573, 2.291, 1.843], [8.938, 8.825, 3.953], [3.352, 6.534, 8.737], [3.689, 0.175, 6.592], [7.657, 8.12, 1.204], [8.946, 8.288, 9.71], [10.296, 5.899, 10.211], [2.878, 4.617, 2.754], [1.757, 8.831, 5.281], [3.518, 7.366, 3.627], [6.388, 10.737, 5.762], [5.729, 3.791, 3.164], [2.779, 2.076, 9.011], [4.84, 8.389, 6.425], [10.555, 2.712, 4.656], [9.137, 10.726, 0.271], [3.893, 5.701, 5.732], [1.242, 6.935, 6.977], [0.68, 4.563, 8.212], [3.087, 2.323, 4.69], [9.291, 6.886, 7.28], [6.008, 1.022, 2.786]], "Zr": [[1.613, 3.182, 3.604], [1.271, 6.215, 9.17], [10.628, 9.374, 10.529], [2.031, 6.803, 5.064], [4.651, 5.495, 3.501], [4.68, 1.021, 5.05], [1.014, 1.028, 8.705], [9.848, 4.026, 9.381], [5.179, 5.93, 9.404]]}}, "run_times": ["melt and quench on the learned potential PET-MAD-S 1.6 (with VASP's single points, to correct its pressure), 6 runs (97 to 102 atoms): 4,480 to 4,862 s each on 4 vCPUs (Intel Xeon).", "r²SCAN+rVV10 relaxation in VASP, 6 runs (97 to 102 atoms): 376 to 539 s each on 16 vCPUs (AMD EPYC, Intel Xeon).", "r²SCAN response to a field in VASP, 4 runs (97 to 102 atoms): 1,303 to 2,356 s each on 16 vCPUs (AMD EPYC, Intel Xeon).", "r²SCAN+rVV10 force constants in VASP, 4 runs (97 to 102 atoms): 737 to 1,252 s each on 16 vCPUs (AMD EPYC, Intel Xeon).", "r²SCAN+rVV10 elastic constants in VASP, 6 runs (97 to 102 atoms): 822 to 1,809 s each on 16 vCPUs (AMD EPYC, Intel Xeon).", "HSE06 levels in VASP, 4 runs (97 to 102 atoms): 196 to 491 s each on 16 vCPUs (AMD EPYC, Intel Xeon).", "r²SCAN optical spectrum in VASP, 4 runs (97 to 102 atoms): 574 to 1,417 s each on 16 vCPUs (AMD EPYC, Intel Xeon)."]}